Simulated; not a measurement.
{"reaction": "[Ga(H₂O)₆]³⁺ + F⁻ ⇌ [GaF(H₂O)₅]²⁺ + H₂O", "what": "Binding of F⁻, to give Ga(III) with 1 × fluoride, at a net charge of +2", "ligand": {"name": "fluoride", "as_a_neutral_molecule": "HF", "SMILES_without_its_movable_protons,_and_with_its_donors_numbered": "[F-:1]"}, "about": "An equilibrium in water at 25 °C and infinite dilution, of the sort that decides what wet etches, cleans and polishes dissolve and keep in solution. A complex here has one central atom, and is given in its lowest form found, with whatever number of bound waters that has. Ions and ligands are crossed to fill series, so many of these species would really precipitate, polymerise or react further, or form too slowly to be seen, and none of that is considered.", "series": ["Binding of F⁻, to give M(III) with 1 × fluoride, at a net charge of +2", "Binding of L, with a charge of −1, to give Ga(III) with 1 × L, at a net charge of +2", "Binding of F⁻, to give Ga(III) with n × fluoride, at a net charge of +3 − n"], "method": {"solvent": "There are two models of the water, both inside a continuum. The fuller one gives each solute 12 explicit outer waters, beyond any that are bound to its centre. The other has no outer waters. The continuum has no hydrogen bonds, and hydrates small or highly charged ions too weakly, so without outer waters a reaction that neutralises charge is often too favourable by many powers of ten.", "structures": "The learned potential OrbMol-v2, with a cheap continuum and corrections from DFT, searched the number of bound waters, the donors, the protons' places, the shape and the conformation. The lowest forms were then relaxed in B3LYP-D4 by PySCF, in C-PCM water with SMD's radii, with def2-SVP on H to F, def2-TZVP on heavier atoms (less the main groups' f functions), and diffuse functions on N, chalcogens and halogens. They were ranked by their free energy in ωB97M-V, the main method, less 8 kJ/mol for each bound water, which is our estimate of its gain from outer waters. The lowest was given outer waters, as were any close second and any likely form with one or two more bound waters, which may last only among outer ones. The lowest of those was then taken, by that method and the potential's vibrations, or by DFT's own where those were in doubt. It's used in every method. The model with no outer waters uses the form from which that cluster was begun, which needn't be its own lowest. Except under its clusters, a species is described below as it is with no outer waters.", "outer_waters": "The learned potential searched about 250 arrangements of the outer waters on that form, and B3LYP-D4 relaxed the whole of the likeliest cluster in which the solute keeps its protons and ligands. Its vibrations are from one-sided differences of DFT's forces, less the potential's estimate of their anharmonic error. A solute X has the chemical potential of X(H₂O)₁₂, less that of (H₂O)₁₂ at a twelfth of the liquid's concentration. One minimum so stands for the liquid's many arrangements. Bound waters may come off as it relaxes, which leaves more than 12 outer ones, and those further ones are subtracted at water's own chemical potential. The solute's conformation isn't searched again among the waters, so it may keep an inner hydrogen bond that they would really open. A free ligand, or an ion with only water's ligands, usually has the mean of two or three independent searches. Any CCSD(T) value with outer waters is ωB97M-V's, plus what CCSD(T) changes in the reaction without them, in which each proton is for this counted as H₃O⁺ less H₂O. There is none if a species has another form among the waters.", "free_energies": "All methods share the terms for nuclear motion: a rigid rotor with B3LYP-D4's unscaled harmonic vibrations, from differences of its forces, with Grimme's free-rotor entropy for modes under about 100 cm⁻¹. Small imaginary wavenumbers, which waters' nearly free turns often give, count as real. The terms include the spin's multiplicity and the symmetry number, which for a complex and its clusters is that of its donors on the nearest ideal polyhedron, halved if it's chiral and its ligand isn't. A linear complex has the whole molecule's, if that is larger. Other forms, conformers and orbital degeneracy aren't counted. Solutes are at 1 mol/L, and water is the pure liquid.", "energies": "Final energies are single points by PySCF, in the def2-TZVPD basis with density fitting, in SMD's continuum of water at 25 °C, with SMD18's radii for Br and I and at least 2 Å for each metal. Elements past Kr have def2's scalar-relativistic core potentials, and there is no other relativity, no spin–orbit coupling and no counterpoise correction. The second continuum is C-PCM, with 1.2 times the van der Waals radii (1.32 Å for H, and at least 2.4 Å for metals) and no surface tensions. The values in a vacuum are on the same structures. There most ions with two or more negative charges don't bind their last electrons, which only the basis holds in. CCSD(T) is a composite estimate of its basis limit in a vacuum, with ωB97M-V's solvation energy added: Hartree–Fock in quadruple zeta, MP2's correlation extrapolated from triple and quadruple zeta (both by PySCF), and Psi4's DLPNO-CCSD(T) less its local MP2 in triple zeta, with its normal cut-offs, but for a tight one on pairs and looser ones on triples. The bases are jun-cc-pV(n+d)Z for H, B to F and Al to Cl, cc-pwCVnZ for the d block, and aug-cc-pwCVnZ less its highest diffuse shell for the heavier p block, with core potentials from Cu on. The d block's outer cores and the heavier p block's d shells are correlated, and other cores are frozen. On 14 small reactions of ours, the local approximation was 0.014 eV (0.6% of their mean size) from canonical CCSD(T) on average, and at most 0.04 eV (3%), and bound every complex a little too weakly.", "water": "With outer waters, a water molecule's chemical potential is the step from (H₂O)₁₂ to (H₂O)₁₃, by the means of about 16 searches of each. Without them, it's that of one molecule in the continuum, at 55.34 mol/L.", "properties": "Charges, spins and Wiberg's bond orders are of ωB97M-V's orbitals in SMD, in intrinsic atomic orbitals that are built on the free atoms' Hartree–Fock orbitals. The frontier levels are that calculation's too, where the lowest empty one is often a diffuse state, and the dipole is about the centre of mass.", "tests": "Of 464 species that were searched again with twice the starts, 13 came out over 14 kJ/mol lower with outer waters, which is 2.5 powers of ten in a constant, and 13 as much higher. The largest fall was 25 kJ/mol. Of 925 searches of outer waters on ions that had several, 1 ended over 25 kJ/mol above their middle one, or the lower of two. Such a stray is left out, but wouldn't be noticed in a complex with a ligand, which nearly always has only one. In 189 reactions with no outer waters, ωB97M-V/def2-QZVPPD was 2.9 kJ/mol from the main method on average (4.2% of their free energies' mean size). In 189 reactions with no outer waters, ωB97M-V by Psi4 was 0.9 kJ/mol from the main method on average (1.3% of their free energies' mean size).", "runs": "The runs below include those on rival forms, whose warnings needn't apply to the forms that are used."}, "results": [{"model": "with 12 outer waters", "equation": "[Ga(H₂O)₆]³⁺ + F⁻ ⇌ [GaF(H₂O)₅]²⁺ + H₂O", "known_error": "Against 553 binding constants that were measured, or follow from measured constants, ωB97M-V's values with 12 outer waters were 2.5 powers of ten off on average (50% of their mean size), with a mean error of +1.8. The other methods' average misses were: PBE0-D3(BJ) 3.3, r²SCAN-D4 2.9, CCSD(T) 2.5 (on 131). Between like-charged cases that differ only in the ion or the ligand, the 2741 changes were off by 67% of their measured mean size, and 92% of the 1754 of a power of ten or more had the right sign. Within one oxidation state, the 2708 changes were off by 67% of their measured mean size, and 92% of the 1736 of a power of ten or more had the right sign. The check of ωB97M-V, whose marks were 2 powers of ten, 50% and 85%, was missed. For the 270 with a ligand that we class, like this one, as binding by one donor, the mean error was +0.3, with a standard deviation of 1.9. For the 51 with this case's charges, the mean error was +0.3, with a standard deviation of 2.1. For the 7 with this ion, the mean error was +3.3, with a standard deviation of 3.2. For the 44 with this ligand, the mean error was +0.1, with a standard deviation of 1.5.", "scatter": "Independent searches of one solute's outer waters scatter by about 6 kJ/mol, which here is a standard deviation of about 1.3 in the value.", "log₁₀ K of binding": {"ωB97M-V": 6.8, "PBE0-D3(BJ)": 6.6, "r²SCAN-D4": 6.7, "CCSD(T)": 9.0}, "agreement": "The 4 methods agree in sign, and span 2.4, or 35% of ωB97M-V's value. They share the structures and the model of the water, whose errors aren't in that spread."}, {"model": "with no outer waters", "equation": "[Ga(H₂O)₆]³⁺ + F⁻ ⇌ [GaF(H₂O)₅]²⁺ + H₂O", "known_error": "Against 553 binding constants that were measured, or follow from measured constants, ωB97M-V's values with no outer waters were 9.3 powers of ten off on average (185% of their mean size), with a mean error of +9.3. The other methods' average misses were: PBE0-D3(BJ) 10.0, r²SCAN-D4 10.1, LC-ωPBE-D3(BJ) 10.4, CCSD(T) 9.1 (on 188). Between like-charged cases that differ only in the ion or the ligand, the 2741 changes were off by 121% of their measured mean size, and 93% of the 1754 of a power of ten or more had the right sign. Within one oxidation state, the 2708 changes were off by 120% of their measured mean size, and 93% of the 1736 of a power of ten or more had the right sign. The check of ωB97M-V, whose marks were 2 powers of ten, 50% and 85%, was missed. For the 270 with a ligand that we class, like this one, as binding by one donor, the mean error was +6.9, with a standard deviation of 5.1. For the 51 with this case's charges, the mean error was +10.5, with a standard deviation of 5.4. For the 7 with this ion, the mean error was +16.2, with a standard deviation of 8.6. For the 44 with this ligand, the mean error was +14.4, with a standard deviation of 3.7.", "log₁₀ K of binding": {"ωB97M-V": 23.6, "PBE0-D3(BJ)": 23.5, "r²SCAN-D4": 24.7, "LC-ωPBE-D3(BJ)": 22.6, "CCSD(T)": 25.7}, "agreement": "The 5 methods agree in sign, and span 3.1, or 13% of ωB97M-V's value. They share the structures and the model of the water, whose errors aren't in that spread.", "in_another_continuum": {"ωB97M-V in C-PCM": 29.5}}], "free_energy's_parts_kJ_per_mol": {"ωB97M-V energy in a vacuum": -1425.8, "ωB97M-V SMD solvation": 1300.6, "B3LYP-D4 nuclear motion, with spin and symmetry": -9.3, "total with no outer waters": -134.5, "ωB97M-V change to the model with outer waters": 95.6, "total with 12 outer waters": -38.8}, "species": [{"species": "[Ga(H₂O)₆]³⁺", "spin": "singlet", "coordination_number": 6, "shape": "octahedral", "bonds_to_the_centre": [{"donor": "H₂O", "B3LYP-D4_lengths_Å": [1.991, 1.992, 1.993, 1.997, 1.997, 1.997], "ωB97M-V_bond_orders": [0.4, 0.4, 0.4, 0.41, 0.41, 0.41]}], "ωB97M-V_charges_e": {"Ga": 1.45, "H₂O, on average": 0.26}, "most_positive_proton": {"on": "O", "ωB97M-V_charge_e": 0.459, "B3LYP-D4_bond_length_Å": 0.974}, "ωB97M-V_levels_eV": {"highest filled": -13.334, "lowest empty": 0.024}, "ωB97M-V_dipole_D": 5.44, "ωB97M-V_SMD_solvation_energy_kJ_per_mol": -2002.0, "CCSD_T1_diagnostic": 0.0099, "B3LYP-D4_zero_point_energy_kJ_per_mol": 399.4, "symmetry_number": 24, "searched": {"relaxations by the learned potential": 264, "constitutions ranked by DFT": 7, "forms that DFT began to relax": 4}, "its_clusters_with_outer_waters": [{"hydrogen_bonds_given_to_the_outer_waters": 12, "hydrogen_bonds_taken_from_them": 1, "ωB97M-V_charge_on_them_e": 1.03, "B3LYP-D4_bonds_to_the_centre_Å": {"H₂O": [1.981, 1.985, 1.989, 1.994, 2.031, 2.034]}, "ωB97M-V_chemical_potential_less_that_with_no_outer_waters_kJ_per_mol": -91.6}, {"hydrogen_bonds_given_to_the_outer_waters": 12, "hydrogen_bonds_taken_from_them": 2, "ωB97M-V_charge_on_them_e": 1.04, "B3LYP-D4_bonds_to_the_centre_Å": {"H₂O": [1.981, 1.982, 1.991, 1.997, 2.013, 2.026]}, "ωB97M-V_chemical_potential_less_that_with_no_outer_waters_kJ_per_mol": -92.7}, {"hydrogen_bonds_given_to_the_outer_waters": 12, "hydrogen_bonds_taken_from_them": 1, "ωB97M-V_charge_on_them_e": 1.04, "B3LYP-D4_bonds_to_the_centre_Å": {"H₂O": [1.988, 1.988, 1.991, 1.993, 2.008, 2.031]}, "ωB97M-V_chemical_potential_less_that_with_no_outer_waters_kJ_per_mol": -103.5}]}, {"species": "F⁻", "spin": "singlet", "ωB97M-V_most_negative_donor's_charge_e": -1.0, "ωB97M-V_levels_eV": {"highest filled": -10.196, "lowest empty": 3.901}, "ωB97M-V_dipole_D": 0.0, "ωB97M-V_SMD_solvation_energy_kJ_per_mol": -358.7, "CCSD_T1_diagnostic": 0.0207, "B3LYP-D4_zero_point_energy_kJ_per_mol": 0.0, "symmetry_number": 1, "its_clusters_with_outer_waters": [{"hydrogen_bonds_given_to_the_outer_waters": 0, "hydrogen_bonds_taken_from_them": 5, "ωB97M-V_charge_on_them_e": -0.36, "ωB97M-V_chemical_potential_less_that_with_no_outer_waters_kJ_per_mol": -73.5}, {"hydrogen_bonds_given_to_the_outer_waters": 0, "hydrogen_bonds_taken_from_them": 4, "ωB97M-V_charge_on_them_e": -0.35, "ωB97M-V_chemical_potential_less_that_with_no_outer_waters_kJ_per_mol": -68.4}, {"hydrogen_bonds_given_to_the_outer_waters": 0, "hydrogen_bonds_taken_from_them": 4, "ωB97M-V_charge_on_them_e": -0.33, "ωB97M-V_chemical_potential_less_that_with_no_outer_waters_kJ_per_mol": -70.5}]}, {"species": "[GaF(H₂O)₅]²⁺", "spin": "singlet", "coordination_number": 6, "shape": "octahedral", "opposite_each_other": ["F and H₂O", "H₂O and H₂O", "H₂O and H₂O"], "bonds_to_the_centre": [{"donor": "F", "B3LYP-D4_lengths_Å": [1.827], "ωB97M-V_bond_orders": [0.56]}, {"donor": "H₂O", "B3LYP-D4_lengths_Å": [2.013, 2.019, 2.023, 2.026, 2.027], "ωB97M-V_bond_orders": [0.38, 0.38, 0.37, 0.37, 0.38]}], "ωB97M-V_charges_e": {"Ga": 1.44, "F": -0.64, "H₂O, on average": 0.24}, "most_positive_proton": {"on": "O", "ωB97M-V_charge_e": 0.455, "B3LYP-D4_bond_length_Å": 0.974}, "ωB97M-V_levels_eV": {"highest filled": -12.729, "lowest empty": 0.153}, "ωB97M-V_dipole_D": 10.95, "ωB97M-V_SMD_solvation_energy_kJ_per_mol": -1029.3, "CCSD_T1_diagnostic": 0.0111, "B3LYP-D4_zero_point_energy_kJ_per_mol": 336.6, "symmetry_number": 4, "searched": {"relaxations by the learned potential": 264, "constitutions ranked by DFT": 10, "forms that DFT began to relax": 4}, "B3LYP-D4_harmonic_wavenumbers_cm⁻¹": "74 106 121 128 142 148 162 171 182 187 193 198 208 220 326 333 401 404 421 456 470 479 508 520 566 721 725 739 742 747 1583 1584 1587 1591 1594 3715 3717 3718 3719 3724 3786 3788 3790 3792 3793", "B3LYP-D4_atoms_Å": "Ga 0.000 0.000 0.000; F -0.214 -1.361 -1.200; O 1.777 0.571 -0.790; O -1.734 -0.381 0.977; O 0.184 1.518 1.325; O 0.934 -1.222 1.308; O -0.977 1.308 -1.178; H 2.557 0.482 -0.214; H 1.813 1.469 -1.167; H -2.545 -0.151 0.490; H -1.842 -1.301 1.275; H 1.081 1.849 1.504; H -0.255 1.404 2.186; H 1.437 -1.961 0.922; H 1.509 -0.807 1.975; H -0.926 1.152 -2.138; H -0.803 2.255 -1.034", "its_clusters_with_outer_waters": [{"hydrogen_bonds_given_to_the_outer_waters": 10, "hydrogen_bonds_taken_from_them": 2, "ωB97M-V_charge_on_them_e": 0.77, "B3LYP-D4_bonds_to_the_centre_Å": {"F": [1.899], "H₂O": [1.972, 1.992, 1.997, 2.021, 2.029]}, "ωB97M-V_chemical_potential_less_that_with_no_outer_waters_kJ_per_mol": -80.1}], "the_first_cluster's_B3LYP-D4_atoms_Å": "Ga 0.000 0.000 0.000; F 0.763 -1.240 -1.219; O 1.806 0.891 0.244; O -1.790 -0.817 -0.129; O -0.769 1.330 1.277; O 0.372 -1.224 1.564; O -0.270 1.266 -1.514; H 2.227 0.646 1.105; H 1.726 1.886 0.259; H -2.485 -0.382 -0.716; H -1.828 -1.813 -0.238; H -0.199 1.725 1.987; H -1.675 1.173 1.648; H 0.524 -2.194 1.374; H 1.097 -0.906 2.153; H -0.785 0.954 -2.310; H -0.590 2.182 -1.285; O -3.297 1.133 2.155; H -3.481 1.451 3.053; H -3.732 0.267 2.091; O -0.619 -2.103 -3.356; H 0.013 -2.395 -4.030; H -0.072 -1.854 -2.576; O 2.325 0.193 2.811; H 1.940 1.044 3.124; H 3.129 0.031 3.325; O -3.582 0.391 -1.613; H -3.055 0.499 -2.434; H -3.619 1.281 -1.196; O 0.675 -3.788 0.934; H 0.895 -4.448 1.609; H 1.432 -3.766 0.293; O 1.396 3.542 0.459; H 2.007 4.193 0.082; H 0.519 3.713 0.044; O -3.549 2.741 -0.091; H -3.560 2.261 0.769; H -4.324 3.323 -0.081; O 0.938 2.538 2.969; H 0.621 3.125 3.673; H 1.221 3.118 2.225; O -1.662 0.363 -3.603; H -1.304 -0.562 -3.668; H -1.519 0.781 -4.465; O -1.766 -3.456 -0.316; H -2.471 -3.875 0.200; H -0.929 -3.692 0.147; O 2.501 -3.254 -0.982; H 1.980 -2.428 -1.114; H 3.368 -2.962 -0.663; O -1.093 3.700 -0.791; H -1.213 4.339 -1.510; H -2.005 3.466 -0.479"}], "run_times": ["a search by a learned potential (OrbMol-v2, with a cheap continuum), with single points by B3LYP-D4 in C-PCM water in PySCF, 3 runs (3 to 22 atoms): 18 to 231 s each on 8 vCPUs (AMD EPYC).", "relaxation of the likeliest forms by B3LYP-D4 in C-PCM water, in PySCF, 2 runs (17 to 19 atoms): 204 to 287 s each on 8 vCPUs (AMD EPYC).", "a search by a learned potential (OrbMol-v2, with a cheap continuum), with single points and forces by B3LYP-D4 in C-PCM water in PySCF, 2 runs (17 to 22 atoms): 124 to 129 s each on 8 vCPUs (Intel Xeon).", "relaxation of the likeliest forms by B3LYP-D4 in C-PCM water, in PySCF (3 atoms): 17 s on 4 vCPUs (AMD EPYC).", "vibrations by B3LYP-D4 in C-PCM water, in PySCF (3 atoms): 5 s on 4 vCPUs (AMD EPYC).", "def2-TZVPD single points in PySCF, in four functionals in SMD water, and in ωB97M-V also in C-PCM and a vacuum, 7 runs (1 to 19 atoms): 8 to 355 s each on 4 vCPUs (AMD EPYC, Intel Xeon).", "vibrations by B3LYP-D4 in C-PCM water, in PySCF, 2 runs (17 to 19 atoms): 174 to 291 s each on 16 vCPUs (AMD EPYC, Intel Xeon).", "a search of outer waters by a learned potential (OrbMol-v2, with a cheap continuum), 7 runs (37 to 55 atoms): 409 to 1,112 s each on 32 vCPUs (AMD EPYC, Intel Xeon).", "relaxation with outer waters by B3LYP-D4 in C-PCM water, in PySCF, 7 runs (37 to 55 atoms): 219 to 1,042 s each on 16 vCPUs (AMD EPYC, Intel Xeon).", "vibrations with outer waters by B3LYP-D4 in C-PCM water, in PySCF, 11 runs (37 to 55 atoms): 590 to 2,632 s each on 32 vCPUs (AMD EPYC, Intel Xeon).", "def2-TZVPD single points in PySCF, in three functionals in SMD water, 4 runs (53 to 55 atoms): 912 to 1,044 s each on 16 vCPUs (AMD EPYC).", "single point by B3LYP-D4 in C-PCM water, in PySCF (1 atoms): 10 s on 4 vCPUs (AMD EPYC).", "def2-TZVPD single points in PySCF, in three functionals in SMD water, 3 runs (37 atoms): 510 to 528 s each on 8 vCPUs (AMD EPYC)."]}